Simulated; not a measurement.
{"formula": "K2PtF6", "space_group": "P-3m1", "property": "relaxed structure and formation energy", "method": {"name": "r²SCAN", "program": "our DFT code", "known_error": "On oxides and halides in our tests, it missed measured formation enthalpies by 0.07 eV per atom and volumes by 1% on average. Its competing phases and elements may have used one too. Put on one zero, their energies agreed within 0.13 meV per atom in nine of ten, but about one magnetic run in fifty ended in another state."}, "notes": ["The values with spin–orbit coupling rest on a further run, with no atom moved. All the others leave it out. In our tests on six compounds, our DFT code and VASP differed by 0.01 eV per atom on average in the coupling's effect on the formation energy.", "The hull is built from a list of measured and predicted phases of these elements, in the same method. Most of those were relaxed by a learned potential and then loosely by DFT, which in a few left the potential's cell as it was.", "In our tests the cohesive energies of 22 transition metals missed by 0.4 eV per atom on average, and a compound carries its elements' errors in proportion.", "The formation energy is relative to bcc K, fcc Pt and F₂ molecules.", "In our tests on compounds of Rh, Ir, Pd, Pt or Au with oxygen or a halogen, the gap in r²SCAN was typically 30 to 50% narrower than HSE06's, which may itself be too wide.", "With spin–orbit coupling a gap in r²SCAN is usually too narrow, so it needn't be nearer the real one than the gap without."], "values": {"formation_energy_eV_per_atom": -2.384, "energy_above_hull_meV_per_atom": 0, "cohesive_energy_eV_per_atom": 3.79, "band_gap_eV": 3.17, "gap_is_direct": true, "least_direct_gap_eV": 3.17, "density_g_per_cm3": 4.88, "volume_Å3_per_atom": 14.65, "magnetic_order": "none", "formation_energy_with_spin_orbit_eV_per_atom": -2.399, "band_gap_with_spin_orbit_eV": 2.97, "least_direct_gap_with_spin_orbit_eV": 2.97, "dimensions_of_bonding": 3, "is_polar": false, "nearest_neighbours_Å": {"Pt–F": 1.95, "K–F": 2.8}, "neighbours": {"K": "12 F (3 at 2.80, 3 at 2.88 and 6 at 2.90 Å) [KF₁₂ anticuboctahedron]", "Pt": "6 F at 1.95 Å [PtF₆ octahedron, angles 86 to 94°]", "F": "1 Pt at 1.95 Å and 4 K (1 at 2.80, 1 at 2.88 and 2 at 2.90 Å)"}, "shortest_distances_of_other_pairs_Å": {"K–Pt": 3.58, "K–K": 3.87}, "lowest_mixture_of_other_formulas": [{"formula": "K3PtF7", "space_group": "P4/mbm", "share_of_atoms": 0.611, "formation_energy_eV_per_atom": -2.461, "structure_is_from": "Alexandria"}, {"formula": "KPtF5", "space_group": "P2_12_12_1", "share_of_atoms": 0.389, "formation_energy_eV_per_atom": -2.074, "structure_is_by_analogy": true}], "energy_above_that_mixture_meV_per_atom": -73}, "measured": ["Measured at an unlisted temperature: a = 5.760 Å and c = 4.640 Å (Mellor and Stephenson, Australian Journal of Scientific Research, Series A: Physical Sciences 4, 406, 1951; COD 1528732). The relaxed volume is 1.1% smaller. In the measured cell, the relaxed fractional coordinates put every atom within 0.18 Å of its measured place. One Pt atom's 6 nearest F in the measured crystal lie at a mean of 1.89 Å, and in the relaxed one the same atoms lie at a mean of 1.95 Å. Either the calculation or the measurement may be at fault, since published coordinates are often much less sure than the cell.", "The measured enthalpy of formation is −2.367 eV per atom, at 298 K, by solution calorimetry, taken here to be of the form with space group P-3m1 (Hopkins and Nelson, Journal of the Chemical Society, Dalton Transactions, 1984).", "The measured refractive index is 1.5, for light polarised along c, on a powder (Swanson et al., NBS Circular 539, 1956).", "The measured refractive index is 1.528, for light polarised in the basal plane, on a powder (Swanson et al., NBS Circular 539, 1956).", "A measured enthalpy of formation is usually for about 298 K, and from the elements in their standard states. It includes zero-point motion and the heat that the compound and its elements take up from 0 K, which a calculated formation energy leaves out.", "Measured: formation enthalpy -2055 kJ/mol, or -2.367 eV per atom (at 298 K, by solution calorimetry).", "Measured: formation enthalpy -2055 kJ/mol (at 298 K, by solution calorimetry).", "Measured: volume 14.81 Å³/atom (diffraction)."], "structure": {"cell": {"a": 5.771, "c": 4.57}, "sites": [["K", "2d", "1/3", "2/3", 0.284], ["Pt", "1a", 0, 0, 0], ["F", "6i", 0.1646, 0.8354, 0.7724]], "relaxed_in": "r²SCAN", "before_relaxation": {"source": "a measured one from the Crystallography Open Database", "space_group": "P-3m1", "cell": {"a": 5.76, "c": 4.64}, "sites": [["K", "2d", "1/3", "2/3", 0.26], ["Pt", "1a", 0, 0, 0], ["F", "6i", 0.15, 0.85, 0.75]]}}, "notes_on_the_results": {"notes": ["DFT reaches this structure both by itself and after a learned potential has taken the relaxation's first steps. No distortion of lower symmetry was looked for, except any that an order of spins or orbitals brings, so the crystal may be unstable against one.", "Only estimates put some other structures of this formula higher, so one may still be lower. They rest partly on a stored DFT result in our DFT code's r²SCAN+rVV10, shifted by a fit to the scale of our DFT code's r²SCAN, and partly on a structure that a learned potential relaxed, and DFT didn't. The nearest are in space groups Fm-3m and P321, and are estimated to lie about 20 and 40 meV per atom higher.", "The relaxed crystal is itself among the listed phases, one from the Materials Project, and the Materials Project or the COD lists a sample in its space group.", "No moments survive from a start with parallel spins.", "The band gap is direct, at L. The valence bands are as high at M, to within 0.01 eV."]}, "run_times": {"relaxation_and_ground_state": ["Our DFT code, r²SCAN single point, 4 runs (9 atoms): from 5 s (60 k-points) to 8 s (80 k-points, spin-polarised) on 4 vCPUs (AMD EPYC), summing to 25 s.", "Our DFT code, r²SCAN relaxation, 2 runs (9 atoms): 8 s (80 k-points, 5 steps) and 8 s (60 k-points, 6 steps) on 4 vCPUs (AMD EPYC).", "Our DFT code, r²SCAN single point with band energies, 3 runs (9 atoms, 80 k-points): from 6 s (bands at 15 k-points) to 10 s (bands at 87 k-points) on 4 vCPUs (AMD EPYC), summing to 24 s.", "Our DFT code, r²SCAN+SOC single point with band energies (9 atoms, 60 k-points, bands at 8 k-points): 11 s on 4 vCPUs (AMD EPYC).", "Our DFT code, r²SCAN+SOC single point with band energies (9 atoms, 60 k-points, with a search for the band edges over many further k-points): 7 s on 16 vCPUs (AMD EPYC).", "Together these used 6.9 vCPU-minutes."]}}